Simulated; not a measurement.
{"material": "Cr(110) on O-ended PtCoO₂(0001) (delafossite structure)", "family": "metal films on ceramics with which they would react", "design": {"metal": "Cr(110)", "substrate": "PtCoO2(0001):O"}, "interface": "Cr(110) on O-ended PtCoO₂(0001) (delafossite structure)", "metal_structure": "bcc", "model": "A clean film on a clean face, at 0 K. It is strained to a common cell with at least six of its atoms to a layer, and never to a smaller one or a multiple of that, even where the two lattices match, so it usually meets the face at many different sites. The work of adhesion is the work to part them, or twice the metal's surface energy if that is less. The contact angle follows from it by the Young–Dupré equation.", "method": "r²SCAN+rVV10 with PAW at 450 eV, in our DFT code. The learned potential PET-MAD searched for the face's reconstruction and the film's placing, and DFT relaxed the lowest that it found, with the ceramic's lower half held and the film's outer layers rigid. There is no dipole correction. Each material's crystal and surface energy, and an insulator's band edges, were calculated once beforehand, and aren't among this design's timed runs.", "check_against_measurements": {"summary": "This method failed its check. On 45 pairs that would react, changes in the work of adhesion were 1.3 J/m² from those of liquid drops, mostly read at second hand, where 0.45 was allowed and predicting none gives 0.94. Under half of the large changes had the right sign. The drops' works were divided by 0.78, for temperature. A real drop lies on the products of its reaction, while this film lies on the unreacted crystal. The angle was not scored, and the height and any barrier are unchecked.", "properties": {}}, "known_limit": "There is no Hubbard U, and no spin unless the metal is a magnet, so the oxide's metal ions at the cut face may be poorly described.", "warnings": ["This face's ending names its highest atoms, or an ionic crystal's highest cation, which needn't make up its whole outer plane.", "This method makes chromium far too magnetic, with 2.4 to 2.8 μB inside test films and a lattice constant of 2.945 Å in our DFT code, and 2.7 μB and 2.950 Å for the crystal in VASP, against a measured 0.62 μB and 2.884 Å (as quoted by Harris-Lee et al. 2021, arXiv:2103.02532). Held nonmagnetic, in cells of other strains, its surface energy was a quarter higher, and its work to part about 0.1 J/m² higher on three oxides and 1.0 higher on one nitride. So its values needn't be real chromium's.", "The pair was screened for reactions by a potential with no spin, which can miss this metal's."], "caution": "Some of these results are doubtful; see the notes after them.", "work_of_adhesion_J_per_m2": 4.76, "work_to_part_J_per_m2": 4.76, "work_to_part_before_sides_relax_J_per_m2": 5.34, "work_to_part_by_PET_MAD_J_per_m2": 4.48, "given_back_as_sides_relax_J_per_m2": {"film": 0.05, "ceramic": 0.53}, "contact_angle_degrees": 59, "metal_surface_energy_J_per_m2": 3.13, "ceramic_surface_energy_mean_of_both_faces_J_per_m2": 2.87, "first_layer_above_highest_ceramic_atom_angstrom": 1.73, "first_layer_to_nearest_ceramic_atom": {"Cr–Pt": {"least_angstrom": 5.76, "mean_angstrom": 5.93, "film_atoms": 12, "film_atoms_near_the_least": 12, "near_means_within_angstrom": 0.35}, "Cr–O": {"least_angstrom": 1.94, "mean_angstrom": 1.98, "film_atoms": 12, "film_atoms_near_the_least": 12, "near_means_within_angstrom": 0.35}, "Cr–Co": {"least_angstrom": 2.87, "mean_angstrom": 3.08, "film_atoms": 12, "film_atoms_near_the_least": 9, "near_means_within_angstrom": 0.35}}, "in_the_top_angstrom_of_a_cell_of_the_bare_face": "1 O and 1 Co", "area_angstrom2": 75.3, "film_principal_strains": [0.0445, -0.0205], "angle_as_laid_between_film_shortest_in_plane_bond_and_face_shortest_repeat_degrees": 0.0, "k_mesh": [4, 3, 1], "crystals": ["PtCoO₂ is indexed in R-3m, with a = 2.811 Å, c = 17.763 Å, as DFT relaxed it. It started from the Materials Project's entry mp-19210, which PET-MAD relaxed first."], "structure_relaxed_by_PET_MAD": {"cell_angstrom": [[-1.406, 7.304, 0.0], [-9.84, -2.435, 0.0], [0.0, 0.0, 28.653]], "elements": ["Pt", "Pt", "Pt", "Pt", "Pt", "Pt", "Pt", "Pt", "Pt", "Pt", "Pt", "O", "O", "O", "O", "O", "O", "O", "O", "O", "O", "O", "Co", "Co", "Co", "Co", "Co", "Co", "Co", "Co", "Co", "Co", "Co", "O", "O", "O", "O", "O", "O", "O", "O", "O", "O", "O", "Pt", "Pt", "Pt", "Pt", "Pt", "Pt", "Pt", "Pt", "Pt", "Pt", "Pt", "O", "O", "O", "O", "O", "O", "O", "O", "O", "O", "O", "Co", "Co", "Co", "Co", "Co", "Co", "Co", "Co", "Co", "Co", "Co", "O", "O", "O", "O", "O", "O", "O", "O", "O", "O", "O", "Cr", "Cr", "Cr", "Cr", "Cr", "Cr", "Cr", "Cr", "Cr", "Cr", "Cr", "Cr", "Cr", "Cr", "Cr", "Cr", "Cr", "Cr", "Cr", "Cr", "Cr", "Cr", "Cr", "Cr", "Cr", "Cr", "Cr", "Cr", "Cr", "Cr", "Cr", "Cr", "Cr", "Cr", "Cr", "Cr", "Cr", "Cr", "Cr", "Cr", "Cr", "Cr", "Cr", "Cr", "Cr", "Cr", "Cr", "Cr"], "positions_angstrom": [[-7.026, 0.805, 5.5], [-8.432, 3.24, 5.5], [-4.215, 0.805, 5.5], [-5.621, 3.24, 5.5], [-7.026, 5.674, 5.5], [-1.404, 0.805, 5.5], [-2.809, 3.24, 5.5], [-4.215, 5.674, 5.5], [-8.432, -1.63, 5.5], [-9.838, 0.805, 5.5], [-1.404, 5.674, 5.5], [-7.028, 0.812, 7.541], [-8.433, 3.247, 7.541], [-4.216, 0.812, 7.541], [-5.622, 3.247, 7.541], [-7.028, 5.682, 7.541], [-1.405, 0.812, 7.541], [-2.811, 3.247, 7.541], [-4.216, 5.682, 7.541], [-8.433, -1.623, 7.541], [-9.839, 0.812, 7.541], [-1.405, 5.682, 7.541], [-8.433, 0.0, 8.509], [-9.839, 2.435, 8.509], [-5.622, 0.0, 8.509], [-7.028, 2.435, 8.509], [-8.433, 4.87, 8.509], [-2.811, 0.0, 8.509], [-4.216, 2.435, 8.509], [-5.622, 4.87, 8.509], [-9.839, -2.434, 8.509], [-1.405, 2.435, 8.509], [-2.811, 4.87, 8.509], [-8.434, 1.623, 9.483], [-9.84, 4.058, 9.483], [-5.623, 1.623, 9.483], [-7.028, 4.058, 9.483], [-7.028, -0.812, 9.483], [-2.811, 1.623, 9.483], [-4.217, 4.058, 9.483], [-4.217, -0.812, 9.483], [-9.84, -0.812, 9.483], [-1.406, 4.058, 9.483], [-2.811, 6.492, 9.483], [-8.433, 1.621, 11.488], [-9.837, 4.056, 11.484], [-5.635, 1.619, 11.49], [-7.034, 4.056, 11.495], [-7.03, -0.815, 11.495], [-2.824, 1.614, 11.472], [-4.232, 4.048, 11.477], [-4.234, -0.819, 11.485], [-9.837, -0.816, 11.48], [-1.409, 4.052, 11.473], [-2.822, 6.485, 11.47], [-8.431, 1.62, 13.509], [-9.832, 4.057, 13.498], [-5.65, 1.618, 13.51], [-7.038, 4.057, 13.527], [-7.029, -0.816, 13.528], [-2.837, 1.608, 13.462], [-4.248, 4.04, 13.476], [-4.253, -0.825, 13.495], [-9.833, -0.816, 13.486], [-1.414, 4.051, 13.468], [-2.833, 6.482, 13.459], [-7.051, 0.804, 14.482], [-8.453, 3.231, 14.472], [-4.228, 0.804, 14.442], [-5.631, 3.242, 14.474], [-7.043, 5.677, 14.494], [-1.423, 0.803, 14.41], [-2.826, 3.233, 14.41], [-4.231, 5.668, 14.421], [-8.448, -1.637, 14.47], [-9.857, 0.803, 14.444], [-1.426, 5.676, 14.42], [-8.449, -0.004, 15.53], [-9.884, 2.441, 15.465], [-5.598, 0.045, 15.589], [-6.997, 2.445, 15.607], [-8.412, 4.848, 15.595], [-2.804, -0.02, 15.433], [-4.193, 2.418, 15.469], [-5.595, 4.881, 15.533], [-9.882, -2.434, 15.444], [-1.432, 2.427, 15.433], [-2.821, 4.855, 15.428], [-1.472, 2.486, 17.304], [-6.363, 1.329, 17.216], [-2.708, -0.237, 17.295], [-10.133, 2.784, 17.303], [-7.704, -1.714, 17.262], [-5.11, 4.305, 17.299], [-2.829, 4.771, 17.3], [-7.778, 3.403, 17.212], [-3.905, 2.04, 17.302], [-0.143, 0.197, 17.306], [-8.951, 0.535, 17.299], [-4.984, -0.781, 17.258], [-3.376, 3.279, 19.155], [-8.258, 2.112, 19.096], [-4.563, 0.431, 19.12], [-2.189, 6.157, 19.133], [-9.433, -0.702, 19.149], [-7.125, 4.911, 19.064], [-0.895, 3.948, 19.147], [-5.852, 2.667, 19.076], [-2.077, 1.068, 19.142], [-9.54, 4.37, 19.128], [-6.982, -0.138, 19.067], [-4.674, 5.504, 19.154], [-1.491, 2.497, 21.071], [-6.411, 1.279, 21.071], [-2.662, -0.344, 21.071], [-10.16, 2.902, 21.071], [-7.582, -1.561, 21.071], [-5.24, 4.12, 21.071], [-2.78, 4.729, 21.071], [-7.7, 3.511, 21.071], [-3.951, 1.888, 21.071], [-0.202, 0.265, 21.071], [-8.871, 0.671, 21.071], [-5.122, -0.952, 21.071], [-3.365, 3.308, 23.153], [-8.285, 2.091, 23.153], [-4.537, 0.468, 23.153], [-2.194, 6.149, 23.153], [-9.457, -0.75, 23.153], [-7.114, 4.931, 23.153], [-0.905, 3.917, 23.153], [-5.825, 2.7, 23.153], [-2.077, 1.076, 23.153], [-9.574, 4.323, 23.153], [-6.997, -0.141, 23.153], [-4.654, 5.54, 23.153]]}, "structure_relaxed_by_DFT": {"cell_angstrom": [[-1.406, 7.304, 0.0], [-9.84, -2.435, 0.0], [0.0, 0.0, 28.653]], "elements": ["Pt", "Pt", "Pt", "Pt", "Pt", "Pt", "Pt", "Pt", "Pt", "Pt", "Pt", "O", "O", "O", "O", "O", "O", "O", "O", "O", "O", "O", "Co", "Co", "Co", "Co", "Co", "Co", "Co", "Co", "Co", "Co", "Co", "O", "O", "O", "O", "O", "O", "O", "O", "O", "O", "O", "Pt", "Pt", "Pt", "Pt", "Pt", "Pt", "Pt", "Pt", "Pt", "Pt", "Pt", "O", "O", "O", "O", "O", "O", "O", "O", "O", "O", "O", "Co", "Co", "Co", "Co", "Co", "Co", "Co", "Co", "Co", "Co", "Co", "O", "O", "O", "O", "O", "O", "O", "O", "O", "O", "O", "Cr", "Cr", "Cr", "Cr", "Cr", "Cr", "Cr", "Cr", "Cr", "Cr", "Cr", "Cr", "Cr", "Cr", "Cr", "Cr", "Cr", "Cr", "Cr", "Cr", "Cr", "Cr", "Cr", "Cr", "Cr", "Cr", "Cr", "Cr", "Cr", "Cr", "Cr", "Cr", "Cr", "Cr", "Cr", "Cr", "Cr", "Cr", "Cr", "Cr", "Cr", "Cr", "Cr", "Cr", "Cr", "Cr", "Cr", "Cr"], "positions_angstrom": [[-7.026, 0.805, 5.5], [-8.432, 3.24, 5.5], [-4.215, 0.805, 5.5], [-5.621, 3.24, 5.5], [-7.026, 5.674, 5.5], [-1.404, 0.805, 5.5], [-2.809, 3.24, 5.5], [-4.215, 5.674, 5.5], [-8.432, -1.63, 5.5], [-9.838, 0.805, 5.5], [-1.404, 5.674, 5.5], [-7.028, 0.812, 7.541], [-8.433, 3.247, 7.541], [-4.216, 0.812, 7.541], [-5.622, 3.247, 7.541], [-7.028, 5.682, 7.541], [-1.405, 0.812, 7.541], [-2.811, 3.247, 7.541], [-4.216, 5.682, 7.541], [-8.433, -1.623, 7.541], [-9.839, 0.812, 7.541], [-1.405, 5.682, 7.541], [-8.433, 0.0, 8.509], [-9.839, 2.435, 8.509], [-5.622, 0.0, 8.509], [-7.028, 2.435, 8.509], [-8.433, 4.87, 8.509], [-2.811, 0.0, 8.509], [-4.216, 2.435, 8.509], [-5.622, 4.87, 8.509], [-9.839, -2.434, 8.509], [-1.405, 2.435, 8.509], [-2.811, 4.87, 8.509], [-8.434, 1.623, 9.483], [-9.84, 4.058, 9.483], [-5.623, 1.623, 9.483], [-7.028, 4.058, 9.483], [-7.028, -0.812, 9.483], [-2.811, 1.623, 9.483], [-4.217, 4.058, 9.483], [-4.217, -0.812, 9.483], [-9.84, -0.812, 9.483], [-1.406, 4.058, 9.483], [-2.811, 6.492, 9.483], [-8.433, 1.626, 11.472], [-9.837, 4.058, 11.47], [-5.631, 1.624, 11.476], [-7.031, 4.061, 11.478], [-7.028, -0.809, 11.476], [-2.821, 1.614, 11.466], [-4.228, 4.05, 11.47], [-4.229, -0.816, 11.474], [-9.837, -0.814, 11.468], [-1.407, 4.052, 11.466], [-2.817, 6.485, 11.466], [-8.433, 1.622, 13.478], [-9.834, 4.056, 13.473], [-5.643, 1.621, 13.487], [-7.037, 4.059, 13.492], [-7.03, -0.813, 13.489], [-2.832, 1.604, 13.46], [-4.243, 4.042, 13.468], [-4.245, -0.822, 13.479], [-9.835, -0.818, 13.467], [-1.409, 4.048, 13.46], [-2.825, 6.478, 13.458], [-7.045, 0.806, 14.44], [-8.447, 3.234, 14.435], [-4.226, 0.803, 14.433], [-5.631, 3.243, 14.448], [-7.041, 5.68, 14.452], [-1.417, 0.8, 14.411], [-2.822, 3.233, 14.411], [-4.228, 5.668, 14.42], [-8.443, -1.637, 14.434], [-9.85, 0.801, 14.426], [-1.417, 5.672, 14.416], [-8.429, -0.002, 15.476], [-9.846, 2.438, 15.431], [-5.629, 0.04, 15.542], [-7.019, 2.454, 15.55], [-8.416, 4.864, 15.531], [-2.816, -0.022, 15.41], [-4.216, 2.42, 15.439], [-5.625, 4.882, 15.492], [-9.851, -2.435, 15.406], [-1.417, 2.426, 15.393], [-2.82, 4.851, 15.394], [-1.47, 2.482, 17.328], [-6.356, 1.316, 17.178], [-2.589, -0.261, 17.328], [-10.183, 2.825, 17.315], [-7.621, -1.6, 17.246], [-5.145, 4.227, 17.303], [-2.73, 4.764, 17.327], [-7.703, 3.519, 17.187], [-3.866, 1.999, 17.323], [-0.208, 0.209, 17.326], [-8.907, 0.598, 17.291], [-5.031, -0.878, 17.24], [-3.346, 3.333, 19.404], [-8.246, 2.1, 19.344], [-4.529, 0.497, 19.358], [-2.167, 6.156, 19.414], [-9.424, -0.75, 19.39], [-7.099, 4.952, 19.338], [-0.876, 3.918, 19.407], [-5.819, 2.725, 19.342], [-2.054, 1.093, 19.414], [-9.536, 4.326, 19.366], [-6.968, -0.126, 19.336], [-4.639, 5.57, 19.385], [-1.469, 2.51, 21.468], [-6.389, 1.293, 21.468], [-2.64, -0.33, 21.468], [-10.137, 2.916, 21.468], [-7.56, -1.548, 21.468], [-5.217, 4.133, 21.468], [-2.757, 4.742, 21.468], [-7.677, 3.525, 21.468], [-3.929, 1.902, 21.468], [-0.18, 0.278, 21.468], [-8.849, 0.684, 21.468], [-5.1, -0.939, 21.468], [-3.343, 3.322, 23.55], [-8.263, 2.104, 23.55], [-4.514, 0.481, 23.55], [-2.172, 6.162, 23.55], [-9.434, -0.736, 23.55], [-7.092, 4.945, 23.55], [-0.883, 3.93, 23.551], [-5.803, 2.713, 23.551], [-2.055, 1.09, 23.551], [-9.552, 4.336, 23.551], [-6.974, -0.127, 23.551], [-4.632, 5.554, 23.551]]}, "notes_on_the_results": {"warnings": ["Some of the ceramic's atoms have moments in the joined cell, so its bare slab was relaxed with spin too, from those moments. That lowered it by 0.43 J/m², with moments that ended at up to 0.47 μB. The work to part allows for this, though only roughly, since the two cells' moments needn't be arranged alike. The ceramic's surface energy doesn't.", "By PET-MAD's energies of known phases, these two would react, by 0.20 eV an atom. This is their contact before any new phase has grown."]}, "run_times": ["search of a film's placings with PET-MAD (136 atoms): 62 s on 16 vCPUs (AMD EPYC).", "r²SCAN+rVV10 relaxation of a slab in our DFT code, 2 runs (136 atoms): 728 to 981 s each on 60 vCPUs (Intel Xeon).", "r²SCAN+rVV10 relaxation of a slab in our DFT code, 6 runs (48 to 88 atoms): 126 to 1,473 s each on 16 vCPUs (AMD EPYC, Intel Xeon)."]}